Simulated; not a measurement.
{"formula": "TiV2O6", "space_group": "Cm", "property": "altermagnetism and spin splitting", "method": {"name": "r²SCAN+U (U = 1.4 eV on Ti and 1 eV on V)", "program": "dft", "known_error": "Its classing of a given order agreed with a second analysis for all 137 antiferromagnets in our tests, so it is as sure as the calculated order and structure."}, "notes": ["These values belong to the calculated collinear order, which may well not be the real one, and another order would have others.", "The remaining notes are on the crystal's structure and ground state.", "r²SCAN+U can choose the wrong magnetic order, or give one to a crystal that really has none.", "A U can give moments to a compound with one d electron that really has none, as it does the metal SrVO₃, and VO₂, whose ions really pair."], "structure": {"cell": {"a": 9.202, "b": 3.829, "c": 5.902, "beta": 108.9}, "sites": [["Ti", "2a", 0, 0, 0], ["V", "2a", 0.077, 0, 0.5767], ["V", "2a", 0.726, 0, 0.3418], ["O", "2a", 0.176, 0, 0.8713], ["O", "2a", 0.1883, 0, 0.3442], ["O", "2a", 0.5487, 0, 0.0601], ["O", "2a", 0.59, 0, 0.5251], ["O", "2a", 0.8877, 0, 0.2372], ["O", "2a", 0.8936, 0, 0.6829]], "relaxed_in": "r²SCAN+U (U = 1.4 eV on Ti and 1 eV on V)", "starting_structure": "a calculated one from the Alexandria database"}, "values": {"is_altermagnet": false, "largest_spin_moment_within_a_sphere_μB": 0.78}, "ground_state": {"method": "r²SCAN+U", "program": "dft", "energy_above_hull_meV_per_atom": 87, "magnetic_order": "antiferromagnetic", "kind_of_order_is_decided_in_this_method": false}, "notes_on_the_results": {"notes": ["In the calculated order, spins are opposed in half of the V1–V2 pairs at 2.95 Å and in none at 3.08 Å. An element's sites are numbered as they come in the structure. The real crystal's pattern can be another.", "It isn't an altermagnet, since a translation takes one spin's atoms to the other's, which makes the two spins' bands the same at every k-point. None of the orders that were searched is one."]}}